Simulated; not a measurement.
{"what": "Modifying a surface, as before an etch: added H, on bare Ru(10-10)", "coverage": "6 H atoms in the cell, which is 6.5 per nm², or 3/4 for each (1×1) cell of the unreconstructed face", "series": "The coverage changes, through 1, 2, 4, 6, 8, 12, 16 and 24 in the cell.", "method": "Plane-wave PAW DFT in our DFT code, with a smooth cutoff centred on 570 eV, a shifted 3×4 mesh, a dipole correction, and Gaussian smearing of 0.2 eV, extrapolated to zero. Slabs and gases were relaxed in r²SCAN+rVV10. RPBE and rev-vdW-DF2 are single points on the r²SCAN+rVV10 structures and lattice, and of those only rev-vdW-DF2 has dispersion. The cell keeps the untreated lattice, so a modified layer can be strained. Energies have no zero-point, thermal or spin–orbit terms, and none is a barrier. Each slab's energy had a search for lower electronic states, spin-polarised ones included. Each gas is the lowest of a few shapes, in each functional's own lowest spin, which needn't be the measured ground state.", "starting_surface": "Ru₆₄, over 91.7 Å². The slab was cut from the bulk crystal, with 8 atomic layers. The lowest 2 are held at the bulk's places.", "search": "Basin hopping with short anneals, on the learned potentials PET-MAD-XS and PET-MAD-S (1.6), which have no spin, tried 7,517 structures, with the added atoms on the surface, in its bonds and beneath it. The lowest structures with other added elements were also tried here, first on a learned potential. The surface's own atoms could move, but none was added or lost. A structure didn't count if a molecule had come off (but for a hydride that hydrogen bonds hold), if two like added atoms had bonded, if one lay among the held atoms, or if it stood over 6 Å above the starting top. DFT calculated 8 of them and relaxed 6, with PET-MAD-S choosing the optimiser's steps. 8 others went uncalculated, for want of time. The lowest in this cell needn't be the real surface's form, nor one that it can reach.", "known_errors": "This kind's check against measurements passed for structures, and missed for energies and levels. In r²SCAN+rVV10, 25 bond lengths of adatoms on metals, Si and Ge were off by a mean 1.3% (0.03 Å), and the commonest site was right in all 30 layers, though for I on Ni(100) the lowest structure was a rebuilt one, and not the measured overlayer. It overbound H, O, Cl and I on metals by a mean 12% of the bond to the free atom (0.41 eV in 14 cases, against a mark of 8%), and by 28% in the four with a halogen. On those 14, rev-vdW-DF2 erred by 12% and RPBE by 5%. They take the lowest calculated coverage, which can be below the measured one. In r²SCAN+rVV10, eight changes of a work function, ionisation energy or electron affinity were off by a mean 38% (0.51 eV, against a mark of 25%), and 11 of 12 measured signs were right. The largest error was 87% (2.6 eV), for O on diamond, where the search found a rebuilt layer that the real surface needn't have. Against nine measured enthalpies of reactions among main-group gases, the bare electronic energies were off by a mean 2% (0.16 eV) in r²SCAN+rVV10, 8% in RPBE, 5% in rev-vdW-DF2 and 2% in HSE06. Against four of tungsten's fluorides, which also lack spin–orbit coupling, r²SCAN+rVV10 overbound by a mean 7% (0.9 eV). Removal energies haven't been checked against measurements, and aren't etch rates. They can jump by several eV between coverages, with how well the hole heals. Of about 1,600 whose remaining atoms another calculation also reached, a fifth were over 10% lower with the rest in its lowest known form. RPBE's removal energies can be far below the others'. In one test each on Si, TiN and HfO₂, relaxing the slabs in RPBE at its own volume raised them by 1, 5 and 19% (up to 0.65 eV), which closed under a fifth of that difference. A second search, twice as hard and from another seed, ended over 0.05 eV a cell above or below the first in 3 of 78 plain overlayers, and in 33 of 76 rebuilt layers. Those 33 differed by a median 3% of the mean reaction energy (0.04 eV), and four by over 10%. On the same structures and one k-point, VASP differed from our DFT code by a mean 0.7% in both 173 reaction energies (0.01 eV) and 100 removal energies (0.03 eV).", "doubts": ["Some of these results are doubtful; see the notes after them."], "lowest_structure_in_r²SCAN+rVV10": "The added atoms lie on the surface, and break none of its back bonds.", "reaction_energies_eV (negative is downhill)": [{"reaction": "1/2 H₂(g) → H(surface)", "mean_from_the_starting_surface": {"r²SCAN+rVV10": -0.65, "RPBE": -0.44, "rev-vdW-DF2": -0.57}, "methods_on_its_sign": "they agree", "mean_from_4_to_6_in_the_cell": {"r²SCAN+rVV10": -0.66, "RPBE": -0.46, "rev-vdW-DF2": -0.59}}, {"reaction": "H(g) → H(surface)", "mean_from_the_starting_surface": {"r²SCAN+rVV10": -2.98, "RPBE": -2.73, "rev-vdW-DF2": -3.0}, "methods_on_its_sign": "they agree"}], "taking_off_an_atom": {"about": "The energy to take one atom of the surface into the gas, alone or with ligands from within 5 Å. PET-MAD-S ranked up to 12 unlike atoms that have enough within that reach, mostly with only their own and the nearest others, and DFT relaxed what the easiest of those left behind. That had no further search, so each value is an upper bound on its reaction's energy in this cell. A lone atom was taken from a modified site. Bonds and moves are net changes, since a like atom can drop into the hole. Only these products were tried.", "from_this_surface": [{"leaves_as": "Ru(g)", "its_unpaired_electrons_in_r²SCAN+rVV10": 4, "energy_eV": {"r²SCAN+rVV10": 7.89, "RPBE": 6.96, "rev-vdW-DF2": 8.25}, "methods_on_the_sign": "they agree", "bonds_cut": {"Ru–Ru": 8, "Ru–H": 1}, "net_bonds_gained_by_the_rest": {"Ru–H": 1}, "atoms_tried": 2, "largest_move_of_the_rest_Å": 1.07, "doubts": ["Some of these results are doubtful; see the notes after them."], "notes_on_the_results": {"doubts": ["It's magnetic in r²SCAN+rVV10 (12.2 μB over all atoms) but hardly or not at all in RPBE, so that may be r²SCAN's known excess of magnetism."]}}], "from_the_starting_surface": [{"leaves_as": "Ru(g)", "its_unpaired_electrons_in_r²SCAN+rVV10": 4, "energy_eV": {"r²SCAN+rVV10": 7.91, "RPBE": 6.92, "rev-vdW-DF2": 8.22}, "methods_on_the_sign": "they agree", "bonds_cut": {"Ru–Ru": 8}, "atoms_tried": 3, "largest_move_of_the_rest_Å": 0.07, "doubts": ["Some of these results are doubtful; see the notes after them."], "notes_on_the_results": {"doubts": ["It's magnetic in r²SCAN+rVV10 (13.0 μB over all atoms) but hardly or not at all in RPBE, so that may be r²SCAN's known excess of magnetism.", "In r²SCAN+rVV10 the program warned of: unconfirmed state.", "In RPBE the program warned of: unconfirmed state.", "In rev-vdW-DF2 the program warned of: unconfirmed state."]}}]}, "the_modified_layer": {"about": "All in r²SCAN+rVV10, as means over each group. For the surface's own atoms, two numbers are the values before and after the modification. Bonds are judged by distance. A back bond joins two of the starting surface's atoms, other than H and terminal groups, and counts as broken once it's 25% longer or another atom has gone into it. ICOHP (more negative for a stronger covalent bond, and not a bond energy) and the bond order ICOBI come from our DFT code's own, still provisional projection, and compare only between bonds of the same elements. Bader's charges are left out where their basins are in doubt. Löwdin's depend on the projection, and show only trends.", "added_atoms": [{"atoms": "6 H, bonded to 2 Ru", "height_over_those_Å": 1.2, "Bader_charge_e": -0.26, "Löwdin_charge_e": -0.19, "H–Ru": {"length_Å": 1.802, "ICOHP_eV": -2.13, "ICOBI": 0.33}}], "lowest_and_highest_added_atom_over_the_starting_top_Å": [1.25, 1.28], "mean_distance_to_the_nearest_like_added_atom_Å": {"H": 3.2}, "the_surface's_atoms": [{"atoms": "4 Ru, bonded to 1 H of the added atoms", "rise_Å": 0.03, "Bader_charge_e": [-0.04, 0.07], "change_of_Löwdin_charge_e": 0.07, "size_of_the_Hirshfeld_moment_μB": [0.75, 0.54], "back_bonds_an_atom": {"before": 8.0, "kept": 8.0}, "kept_back_bonds": {"to": "Ru", "length_Å": [2.627, 2.642], "ICOHP_eV": [-1.64, -1.55], "ICOBI": [0.386, 0.356]}}, {"atoms": "4 Ru, bonded to 2 H of the added atoms", "rise_Å": 0.08, "Bader_charge_e": [-0.04, 0.16], "change_of_Löwdin_charge_e": 0.12, "size_of_the_Hirshfeld_moment_μB": [0.75, 0.41], "back_bonds_an_atom": {"before": 8.0, "kept": 8.0}, "kept_back_bonds": {"to": "Ru", "length_Å": [2.627, 2.658], "ICOHP_eV": [-1.64, -1.48], "ICOBI": [0.386, 0.324]}}], "broken_back_bonds_in_the_cell": 0, "the_cell's_net_and_summed_absolute_moments_μB": {"before": [-0.0, 13.8], "after": [-0.0, 12.5], "note": "6.8 of that last sum lies on the held atoms at the slab's back, and not in the modified layer."}}, "levels_eV": {"work_function_before_and_after": {"r²SCAN+rVV10": [4.86, 5.42], "RPBE": [4.57, 5.18], "rev-vdW-DF2": [5.01, 5.54]}, "its_change": {"r²SCAN+rVV10": 0.56, "RPBE": 0.62, "rev-vdW-DF2": 0.53}}, "other_structures": {"others_that_r²SCAN+rVV10_relaxed_to_within_0.01_to_0.2_eV_a_cell": 3, "some_with_other_sites_or_bonds (which needn't be the next lowest)": [{"r²SCAN+rVV10_energy_above_this_one_eV_a_cell": 0.03, "added_atoms": "5 H bonded to 2 Ru; 1 H bonded to 3 Ru. Broken bonds of the surface's own: 0."}, {"r²SCAN+rVV10_energy_above_this_one_eV_a_cell": 1.02, "added_atoms": "4 H bonded to 2 Ru; 1 H bonded to 3 Ru; 1 H bonded to 6 Ru, with at least one of those over 0.6 Å above it. Broken bonds of the surface's own: 0."}]}, "structure": {"about": "Relaxed in r²SCAN+rVV10, in Cartesian Å, and without its 32 deepest atoms.", "cell": [[10.788, 0.0, 0.0], [0.0, 8.504, 0.0], [0.0, 0.0, 27.0]], "added": ["H 4.05 3.20 10.92", "H 9.44 3.20 10.92", "H 1.35 3.11 10.91", "H 6.74 3.06 10.91", "H 4.04 7.50 10.89", "H 9.44 7.51 10.89"], "others": ["Ru 5.40 3.19 9.72", "Ru 2.69 3.19 9.72", "Ru 0.00 3.19 9.72", "Ru 8.09 3.19 9.72", "Ru 2.73 7.44 9.67", "Ru 10.76 7.44 9.67", "Ru 5.36 7.44 9.67", "Ru 8.12 7.44 9.66", "Ru 1.35 5.32 8.95", "Ru 6.74 5.32 8.95", "Ru 9.44 5.29 8.95", "Ru 9.44 1.09 8.95", "Ru 4.05 5.29 8.95", "Ru 6.74 1.06 8.95", "Ru 1.35 1.06 8.95", "Ru 4.05 1.09 8.95", "Ru 4.05 7.44 7.46", "Ru 9.44 7.44 7.46", "Ru 6.74 3.19 7.40", "Ru 1.35 3.19 7.40", "Ru 4.05 3.19 7.40", "Ru 9.44 3.19 7.40", "Ru 6.74 7.44 7.38", "Ru 1.35 7.44 7.38", "Ru 2.70 5.31 6.66", "Ru 5.40 5.31 6.66", "Ru 8.09 5.31 6.66", "Ru 0.00 5.31 6.66", "Ru 2.70 1.07 6.66", "Ru 5.40 1.07 6.66", "Ru 8.09 1.07 6.66", "Ru 0.00 1.07 6.66"]}, "notes_on_the_results": {"doubts": ["It's magnetic in r²SCAN+rVV10 (12.5 μB over all atoms) but hardly or not at all in RPBE, so that may be r²SCAN's known excess of magnetism.", "In r²SCAN+rVV10 the program warned of: unconfirmed state.", "In RPBE the program warned of: unconfirmed state.", "In rev-vdW-DF2 the program warned of: unconfirmed state.", "Of the starting surface: It's magnetic in r²SCAN+rVV10 (13.8 μB over all atoms) but hardly or not at all in RPBE, so that may be r²SCAN's known excess of magnetism."]}, "run_times": ["r²SCAN+rVV10 relaxation of the starting surface in our DFT code, with other functionals' single points (64 atoms): 5,924 s on 16 vCPUs (AMD EPYC).", "r²SCAN+rVV10 relaxations of a gas in our DFT code, with other functionals' single points, 3 runs (1 to 2 atoms): 29 to 407 s each on 8 vCPUs (AMD EPYC).", "relaxations with the treatment undone, on the learned potential PET-MAD-S (1.6): 24 s on 32 vCPUs (Intel Xeon).", "r²SCAN+rVV10 relaxations of the surfaces that products leave behind, in our DFT code, with other functionals' single points, 2 runs (63 to 69 atoms): 2,002 to 3,746 s each on 32 vCPUs (AMD EPYC).", "basin hopping on the learned potentials PET-MAD-XS and PET-MAD-S (1.6), 2 runs (70 atoms): 549 to 798 s each on 16 vCPUs (AMD EPYC, Intel Xeon).", "r²SCAN+rVV10 relaxations of a coverage's candidates in our DFT code, with other functionals' single points, 2 runs (70 atoms): 7,651 to 29,445 s each on 32 vCPUs (Intel Xeon, Intel Xeon 6975P-C).", "relaxations with a learned potential, and not DFT (70 atoms): 3 s on one shared H100."]}